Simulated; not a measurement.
{"formula": "Sb3PoO9", "space_group": "Cmcm", "property": "effective masses", "method": {"name": "r²SCAN without spin–orbit coupling or phonons, as the bare bands' conductivity masses, averaged over each edge's carriers at 300 K", "program": "The DFT code and BoltzTraP2 26.3.1"}, "notes": ["A carrier's mass is the harmonic mean over directions.", "The distance to the next band is the least at one k-point, among the states within 0.1 eV of the edge.", "The masses are averaged over magnetic domains.", "The moments are held in their order, which a real crystal may have lost at 300 K. Another order, even of nearly the same energy, can halve or double a heavy mass.", "The remaining notes are on the crystal's structure and ground state.", "Nearly all the compounds of Po from which the hull is built are copies of like elements' compounds, so a missing competing phase is likelier than usual.", "The ground state's band edges weren't searched for again with spin–orbit coupling, so its gap with that may be too wide. The ground state's two gaps alone don't show whether spin–orbit coupling has inverted the bands.", "Without spin–orbit coupling, the gap in r²SCAN of a compound of Pb, Bi or Po can be far wider than the real one, as it is in PbTe and Bi₂Te₃.", "With spin–orbit coupling a gap in r²SCAN is usually too narrow, unless the bands are inverted, so it needn't be nearer the real one than the gap without.", "r²SCAN can choose the wrong magnetic order, or give one to a crystal that really has none."], "caution": "Some of these results are doubtful; see the notes after them.", "values": {"electron_mass_mₑ": 3.4, "electron_masses_by_direction_mₑ": {"along b": 3.0, "along c": 3.1, "along a": 4.6}, "electron_density_of_states_mass_mₑ": 3.2, "effective_density_of_conduction_states_at_300_K_per_cm3": 1.4e+20, "distance_to_the_next_conduction_band_of_its_spin_eV": 0.02, "hole_mass_mₑ": 4.8, "hole_masses_by_direction_mₑ": {"along c": 2.9, "along b": 6.2, "along a": 8.2}, "hole_density_of_states_mass_mₑ": 4.6, "effective_density_of_valence_states_at_300_K_per_cm3": 2.5e+20, "distance_to_the_next_valence_band_of_its_spin_eV": 0.0}, "structure": {"cell": {"a": 6.497, "b": 8.89, "c": 11.759}, "sites": [["Sb", "4a", 0, 0, 0], ["Sb", "8f", 0, 0.3709, 0.0909], ["Po", "4c", 0, 0.7068, 0.25], ["O", "4c", 0, 0.4462, 0.25], ["O", "8f", 0, 0.1593, 0.1183], ["O", "8f", 0, 0.4, 0.5766], ["O", "16h", 0.1969, 0.1177, 0.595]], "relaxed_in": "r²SCAN", "starting_structure": "a guess, made by putting other elements into another crystal's structure, with its cell estimated from like compounds, by learned potentials and a fit to DFT's volumes"}, "ground_state": {"method": "r²SCAN", "program": "dft", "energy_above_hull_meV_per_atom": 49, "magnetic_order": "antiferromagnetic"}, "notes_on_the_results": {"notes": ["Spin–orbit coupling, which is left out, takes much of r²SCAN's gap, so the real masses may be far from these, and even several times lighter.", "The magnetic cell is twice as large as the crystal's primitive cell. That folds the bands, so the next band can be the same one, brought from another wavevector.", "The remaining notes are on the crystal's structure and ground state.", "The crystal's relaxation moved far from the starting structure."], "on_the_method": {"known_error": "We have no test on magnets or on bands as narrow as its electrons' and holes', whose masses depend strongly on the functional, and whose real carriers often hop as small polarons."}}, "run_times": {"this_property": ["r²SCAN single point with band energies, 8 runs (52 atoms, 72 k-points, spin-polarised): from 3.8 min to 14 min (both of those: bands at 160 k-points) on 16 vCPUs, summing to 68 min.", "BoltzTraP2, band interpolation and Boltzmann transport (52 atoms, 10 bands, 537 irreducible k-points): 14 s on 4 vCPUs (Intel Xeon).", "Together these used 18 vCPU-hours."]}}